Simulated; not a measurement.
{"material": "amorphous SiO₂/largely crystalline HfO₂ with an oxide layer of 75% Mo and 25% Ta", "family": "dipole layers between amorphous silica and largely crystalline hafnia", "design": {"dopant": "Ta", "codopant": "Mo", "share": 75}, "added_cations_1e14_per_cm2": {"Mo": 5.44, "Ta": 1.81}, "method": "Learned potentials made this structure. NEP89 quenched the two films, and PET-MAD relaxed them, and then, with every mass set to 25 u, melted the middle of the stack at 5000 K, held it at 3200 K for 4.5 ps, cooled it to 1400 K in 9 ps and then to 100 K, and relaxed it. r²SCAN at 500 eV (PAW, Γ point, dipole correction) then relaxed it for up to 12 steps, towards 0.12 eV/Å. Atoms tagged 0 stayed where the potentials put them, and those tagged 2 moved as one body. The undoped stacks' and crystalline oxides' values were calculated beforehand in the DFT code, with the same PAW files. A threshold shift is the vacuum step of a blank, which is the same stack with a layer of HfO₂, less this stack's.", "check_against_measurements": "This method missed its check: for six elements, differences between mean shifts were 0.32 V off, where 0.25 was allowed and predicting no change gives 0.44. That supports a large change's direction, and not its size. The other quantities are unchecked. No measured shift was compared for Mo.", "limits": "There is no silicon channel, gate metal or fixed charge, and the layer was put at the interface by hand. The potentials have no explicit long-range electrostatics. PET-MAD's energies favour large dipoles more than r²SCAN's do, so it probably exaggerates differences between layers. The slab's free faces can set its gap. The melt's height is fixed by an assumed volume for each oxide, which the added thickness mostly repeats.", "note": "This is one small glass. Its step scatters from glass to glass by 0.6 to 1.2 V, depending on the layer, so only the mean of many is a prediction. A state's shares are as the DFT code divides it among the atoms, and another division would give other shares.", "zero_of_the_shifts": "The blank only adds HfO₂ to HfO₂, which should shift nothing, yet its vacuum step lies 0.26 ± 0.05 V from that of the stack with no layer, for an unknown cause. So the zero of these shifts is unsure by about that much, and those from the blank were mostly more negative than the measured ones.", "threshold_shift_of_all_cells_V": {"mean": -0.42, "standard_error": 0.08, "cells": 127, "mean_from_the_stack_with_no_layer": -0.156}, "r2SCAN": {"vacuum_step_hafnia_less_silica_eV": -0.849, "slab_gap_eV": 1.91, "highest_filled_state_shares": {"Si": 0.0, "O": 0.95, "Hf": 0.05, "Mo": 0.0, "Ta": 0.0}, "lowest_empty_state_shares": {"Si": 0.0, "O": 0.39, "Hf": 0.04, "Mo": 0.58, "Ta": 0.0}, "threshold_shift_V": -0.524, "largest_force_left_eV_per_angstrom": 0.079, "dopants": {"Mo": {"effective_coordination_number": 4.27, "oxygen_bond_angstrom": 1.809, "share_of_its_oxygens_on_Si": 0.27, "share_of_its_oxygens_on_Hf": 0.42}, "Ta": {"effective_coordination_number": 4.41, "oxygen_bond_angstrom": 1.898, "share_of_its_oxygens_on_Si": 0.0, "share_of_its_oxygens_on_Hf": 0.7}}, "Si_O_Si_bridges": 43, "oxygens_on_one_Si": 10, "O_O_bonds": 0}, "structure_from_the_learned_potentials": {"cell_angstrom": [10.5, 10.5, 31.0], "elements": "Si Si Si O Si O Si O O O O Si Si Si Si O O Si O Si Si O O Si O Si O O Si O O Si O Si O Si Si O Si Si Si O O O O O O O O Si O O O O Si O O O O O O O O O O O O O O O O O O Hf Hf O O O O O O O O O Hf O O O O O O O O Hf O O O Hf O Hf O O Hf O Hf Hf Hf O O O Hf O O Hf Hf O O Hf O O Hf Hf O O O Hf Hf O O Hf Hf O Hf O O O O Hf Hf O O Hf O O O O O Mo O O Mo O O O O Mo O Mo Mo O Ta O O O O O Mo O O O O O O O Ta", "tags": "1011110001110111010111011010011010000100011100000101010010010000010101112111121121112221222121112212112211222222221122221121211112112121121212211111111111111111111111111111111", "positions_angstrom": [[2.68, 6.662, 13.074], [4.583, 10.281, 6.363], [4.52, 6.028, 10.77], [8.63, 7.149, 17.426], [6.715, 8.483, 14.181], [8.179, 3.789, 10.327], [7.96, 3.932, 8.748], [3.571, 0.845, 5.605], [2.392, 4.998, 7.867], [1.511, 2.502, 11.994], [5.698, 6.793, 9.931], [7.533, 5.963, 13.604], [2.43, 1.911, 6.122], [2.674, 1.442, 11.6], [5.088, 2.901, 10.745], [2.81, 0.881, 10.072], [4.439, 0.126, 7.966], [0.979, 3.959, 12.466], [9.932, 1.533, 7.621], [8.992, 4.895, 11.16], [9.346, 10.158, 11.117], [4.106, 6.62, 12.234], [4.771, 2.489, 9.143], [1.421, 9.607, 12.821], [5.099, 4.501, 10.878], [3.667, 1.329, 8.767], [3.173, 6.18, 9.911], [2.744, 3.464, 5.693], [8.448, 7.494, 6.919], [8.543, 6.317, 14.856], [0.273, 10.269, 11.88], [3.612, 7.319, 6.65], [1.947, 5.232, 12.724], [7.721, 10.218, 6.181], [0.664, 5.128, 6.001], [2.115, 6.365, 8.698], [6.062, 6.389, 8.388], [7.895, 1.89, 13.908], [2.249, 4.91, 6.242], [8.604, 1.15, 8.475], [9.87, 1.815, 6.017], [3.96, 2.379, 11.77], [0.863, 9.827, 14.326], [8.834, 6.242, 10.301], [9.361, 3.34, 5.68], [0.924, 1.578, 5.552], [7.606, 2.42, 8.29], [9.434, 7.773, 8.197], [8.337, 8.736, 5.879], [9.803, 7.361, 9.679], [4.711, 6.505, 7.528], [6.361, 2.083, 11.442], [7.852, 10.403, 7.794], [9.482, 8.65, 10.575], [9.651, 4.77, 6.423], [9.295, 4.494, 7.996], [0.775, 6.711, 9.54], [6.132, 10.405, 5.836], [3.072, 6.178, 5.593], [8.384, 5.043, 12.612], [4.128, 8.732, 6.063], [7.008, 7.414, 7.613], [8.808, 6.131, 6.089], [6.715, 4.896, 8.378], [2.352, 7.602, 7.659], [6.135, 9.878, 13.58], [8.712, 0.802, 5.438], [1.833, 8.028, 12.645], [2.51, 1.845, 7.749], [9.165, 0.744, 9.926], [3.947, 3.929, 15.136], [0.012, 4.42, 11.271], [8.698, 1.677, 25.489], [5.633, 3.515, 21.21], [8.873, 10.37, 21.448], [2.64, 1.11, 15.392], [4.704, 8.545, 21.93], [8.668, 3.428, 23.534], [8.496, 2.029, 18.132], [2.364, 8.877, 21.143], [1.014, 8.663, 25.562], [3.922, 6.547, 19.628], [4.621, 5.224, 21.91], [9.83, 5.21, 21.854], [4.823, 5.165, 24.019], [8.702, 8.669, 25.498], [8.665, 10.416, 23.542], [1.098, 0.648, 17.632], [5.942, 3.418, 23.722], [3.452, 1.67, 25.501], [8.671, 6.927, 23.533], [7.524, 8.924, 21.087], [0.698, 6.921, 23.733], [3.892, 10.356, 21.34], [6.174, 4.135, 19.246], [7.282, 4.873, 21.629], [3.454, 8.66, 25.489], [7.412, 6.918, 25.115], [1.233, 3.541, 19.708], [10.078, 5.173, 24.02], [2.53, 9.041, 16.315], [5.691, 7.967, 17.915], [7.407, 3.423, 25.115], [3.419, 6.899, 23.541], [8.174, 6.683, 21.408], [3.46, 6.938, 21.428], [10.078, 8.668, 24.032], [3.413, 10.422, 23.544], [3.414, 3.409, 23.535], [3.452, 5.156, 25.495], [10.079, 1.671, 24.027], [1.012, 1.671, 25.557], [1.009, 5.171, 25.553], [7.41, 10.42, 25.123], [5.434, 6.06, 18.516], [3.237, 2.454, 17.528], [0.69, 3.421, 23.736], [2.163, 10.416, 25.132], [6.263, 8.666, 25.546], [0.692, 10.418, 23.749], [7.124, 3.408, 17.593], [4.893, 5.865, 15.327], [6.257, 5.169, 25.544], [9.267, 4.292, 19.565], [8.699, 5.177, 25.486], [8.785, 3.391, 21.43], [2.081, 7.06, 16.913], [0.857, 5.688, 18.176], [10.049, 10.176, 19.746], [2.162, 6.912, 25.126], [0.705, 8.461, 20.18], [1.486, 8.127, 18.447], [4.822, 1.67, 24.025], [9.99, 8.786, 21.929], [6.26, 1.676, 25.548], [9.815, 1.672, 21.878], [6.771, 6.915, 19.916], [4.83, 8.664, 24.022], [9.436, 0.343, 17.886], [5.938, 10.42, 23.738], [7.246, 2.228, 21.087], [2.162, 3.417, 25.124], [5.944, 6.915, 23.724], [4.732, 1.659, 21.889], [8.077, 0.003, 12.071], [10.145, 9.354, 16.572], [1.5, 6.336, 20.782], [2.624, 2.504, 19.193], [2.592, 0.943, 20.039], [8.044, 8.861, 15.077], [9.248, 7.661, 15.953], [0.437, 6.988, 15.732], [8.546, 3.813, 16.078], [6.226, 5.16, 14.014], [3.889, 3.334, 20.02], [6.758, 1.067, 12.994], [3.781, 6.066, 17.101], [10.07, 3.102, 15.513], [0.251, 5.34, 19.763], [9.661, 6.948, 19.953], [6.496, 8.88, 19.31], [7.212, 7.453, 13.0], [2.671, 0.12, 12.544], [6.192, 5.13, 16.824], [3.022, 6.657, 14.656], [5.166, 10.089, 19.809], [1.444, 10.382, 16.033], [5.271, 1.677, 14.086], [0.11, 3.625, 13.82], [0.792, 3.65, 16.529], [7.77, 9.833, 18.359], [5.625, 7.702, 15.052], [5.793, 2.236, 16.749], [10.04, 1.336, 15.784], [4.286, 2.25, 15.621]]}, "structure_after_r2SCAN": {"cell_angstrom": [10.5, 10.5, 31.0], "elements": "Si Si Si O Si O Si O O O O Si Si Si Si O O Si O Si Si O O Si O Si O O Si O O Si O Si O Si Si O Si Si Si O O O O O O O O Si O O O O Si O O O O O O O O O O O O O O O O O O Hf Hf O O O O O O O O O Hf O O O O O O O O Hf O O O Hf O Hf O O Hf O Hf Hf Hf O O O Hf O O Hf Hf O O Hf O O Hf Hf O O O Hf Hf O O Hf Hf O Hf O O O O Hf Hf O O Hf O O O O O Mo O O Mo O O O O Mo O Mo Mo O Ta O O O O O Mo O O O O O O O Ta", "tags": "1011110001110111010111011010011010000100011100000101010010010000010101112111121121112221222121112212112211222222221122221121211112112121121212211111111111111111111111111111111", "positions_angstrom": [[2.78, 6.685, 13.108], [4.583, 10.281, 6.363], [4.533, 6.026, 10.76], [8.881, 7.218, 17.457], [6.901, 8.604, 14.266], [8.218, 3.818, 10.33], [7.96, 3.932, 8.748], [3.571, 0.845, 5.605], [2.392, 4.998, 7.867], [1.596, 2.549, 11.948], [5.708, 6.796, 9.926], [7.752, 6.095, 13.634], [2.43, 1.911, 6.122], [2.726, 1.444, 11.595], [5.133, 2.893, 10.74], [2.823, 0.871, 10.071], [4.439, 0.126, 7.966], [1.061, 4.007, 12.414], [9.932, 1.533, 7.621], [9.063, 4.927, 11.134], [9.403, 10.175, 11.118], [4.171, 6.645, 12.221], [4.771, 2.489, 9.143], [1.484, 9.625, 12.846], [5.096, 4.495, 10.875], [3.667, 1.329, 8.767], [3.18, 6.175, 9.91], [2.744, 3.464, 5.693], [8.448, 7.494, 6.919], [8.804, 6.44, 14.854], [0.332, 10.258, 11.884], [3.612, 7.319, 6.65], [2.025, 5.268, 12.733], [7.721, 10.218, 6.181], [0.664, 5.128, 6.001], [2.115, 6.365, 8.698], [6.062, 6.389, 8.388], [8.061, 1.98, 13.872], [2.249, 4.91, 6.242], [8.604, 1.15, 8.475], [9.87, 1.815, 6.017], [4.042, 2.328, 11.774], [0.95, 9.902, 14.348], [8.852, 6.258, 10.267], [9.361, 3.34, 5.68], [0.924, 1.578, 5.552], [7.606, 2.42, 8.29], [9.434, 7.773, 8.197], [8.337, 8.736, 5.879], [9.821, 7.386, 9.676], [4.711, 6.505, 7.528], [6.436, 2.122, 11.426], [7.852, 10.403, 7.794], [9.508, 8.668, 10.575], [9.651, 4.77, 6.423], [9.295, 4.494, 7.996], [0.792, 6.737, 9.545], [6.132, 10.405, 5.836], [3.072, 6.178, 5.593], [8.547, 5.16, 12.609], [4.128, 8.732, 6.063], [7.008, 7.414, 7.613], [8.808, 6.131, 6.089], [6.715, 4.896, 8.378], [2.352, 7.602, 7.659], [6.289, 9.994, 13.686], [8.712, 0.802, 5.438], [1.905, 8.043, 12.71], [2.51, 1.845, 7.749], [9.192, 0.747, 9.918], [4.157, 4.029, 15.212], [0.094, 4.46, 11.214], [9.226, 1.801, 25.568], [6.155, 3.639, 21.262], [9.35, 10.505, 21.528], [2.849, 1.213, 15.365], [5.208, 8.667, 21.991], [9.196, 3.552, 23.614], [8.793, 2.128, 18.096], [2.868, 8.987, 21.198], [1.542, 8.787, 25.642], [4.433, 6.616, 19.722], [5.131, 5.324, 21.986], [10.335, 5.358, 21.919], [5.35, 5.29, 24.098], [9.23, 8.794, 25.578], [9.193, 10.541, 23.622], [1.414, 0.686, 17.647], [6.47, 3.543, 23.802], [3.98, 1.794, 25.58], [9.199, 7.052, 23.613], [8.01, 9.005, 21.262], [1.226, 7.046, 23.813], [4.352, 10.498, 21.444], [6.71, 4.291, 19.284], [7.799, 4.983, 21.707], [3.982, 8.785, 25.568], [7.94, 7.043, 25.195], [1.796, 3.728, 19.847], [10.606, 5.298, 24.1], [2.746, 9.139, 16.231], [6.175, 8.143, 18.042], [7.935, 3.547, 25.194], [3.947, 7.023, 23.62], [8.648, 6.809, 21.508], [3.96, 7.051, 21.508], [10.606, 8.793, 24.111], [3.941, 10.546, 23.624], [3.942, 3.534, 23.615], [3.98, 5.281, 25.574], [10.607, 1.795, 24.107], [1.539, 1.796, 25.637], [1.537, 5.295, 25.632], [7.938, 10.545, 25.202], [5.91, 6.228, 18.544], [3.484, 2.512, 17.576], [1.218, 3.545, 23.816], [2.691, 10.541, 25.212], [6.791, 8.791, 25.626], [1.22, 10.542, 23.828], [7.385, 3.472, 17.564], [5.104, 5.953, 15.361], [6.785, 5.294, 25.624], [9.847, 4.344, 19.659], [9.227, 5.302, 25.565], [9.308, 3.504, 21.52], [2.378, 7.182, 16.944], [1.279, 5.815, 18.229], [10.527, 10.338, 19.83], [2.69, 7.037, 25.205], [1.192, 8.638, 20.251], [1.898, 8.28, 18.487], [5.35, 1.795, 24.104], [10.507, 8.929, 22.0], [6.788, 1.8, 25.627], [10.328, 1.784, 21.961], [7.234, 7.023, 20.026], [5.358, 8.789, 24.102], [9.802, 0.464, 17.978], [6.465, 10.544, 23.818], [7.775, 2.339, 21.158], [2.69, 3.541, 25.203], [6.472, 7.039, 23.804], [5.243, 1.788, 21.972], [8.149, 0.032, 12.074], [10.342, 9.489, 16.628], [1.997, 6.472, 20.85], [3.092, 2.627, 19.308], [3.014, 1.078, 20.179], [8.233, 8.969, 15.16], [9.483, 7.774, 15.99], [0.679, 7.151, 15.796], [8.812, 3.946, 16.099], [6.449, 5.285, 14.05], [4.492, 3.38, 19.982], [6.892, 1.151, 13.005], [4.146, 6.33, 17.17], [10.325, 3.232, 15.515], [0.703, 5.534, 19.848], [10.118, 7.097, 19.999], [6.915, 8.994, 19.517], [7.404, 7.594, 13.067], [2.728, 0.133, 12.545], [6.445, 5.203, 16.832], [3.199, 6.666, 14.674], [5.602, 10.261, 19.913], [1.665, 10.488, 16.004], [5.433, 1.811, 14.082], [0.201, 3.667, 13.765], [1.1, 3.87, 16.412], [8.216, 9.944, 18.626], [5.807, 7.805, 15.117], [6.024, 2.299, 16.756], [10.366, 1.474, 15.809], [4.496, 2.344, 15.66]]}, "run_times": ["melt and quench of 2 cells with the learned potential PET-MAD, 64 runs (175 atoms): 2,414 to 6,155 s each on 4 vCPUs (AMD EPYC, Intel Xeon).", "r²SCAN relaxation, 128 runs (175 atoms): 132 to 1,248 s each on 16 vCPUs (AMD EPYC, Intel Xeon).", "HSE06 single point, 4 runs (175 atoms): 655 to 1,782 s each on 16 vCPUs (AMD EPYC, Intel Xeon)."]}